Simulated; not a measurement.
{"series": "The ions of TaCl₂₋ₙ(NMe2)ₙ, in the gas", "what_changes": "the number of Cl ligands that NMe2 replaces, n", "about": "These values are gathered from the members' own records, and the series may have further members that aren't given here. A pair of members is compared in the methods that have both. The methods disagree on it if two put it in opposite orders, each by more than any stated margin, and it's otherwise too close to tell if one is within that margin. Signs are counted likewise. A percentage is null where the mean size is within the margin. Agreement between methods doesn't show that they're right.", "quantities": [{"quantity": "the vertical ionisation energy, in eV", "methods_and_checks": ["Single points in PySCF, in a triple-zeta basis with diffuse functions (quadruple zeta for CCSD(T)), on ωB97X-D3(BJ) structures, with a shared spin–orbit shift and, unless the value is vertical, zero-point energy. A member may never have been made. The check that follows covers only the members that are marked as within it. On 24 measured vertical ionisation energies of transition metals' compounds (d⁰ and d¹⁰ halides and oxides, metallocenes and two carbonyls), ωB97M-V is off by a mean of 0.22 eV (2.3%), which passes the limit of 5% that was set beforehand, as do its trends."], "members": [{"member": "TaCl2", "note": "The methods disagree on the spin of TaCl2: the doublet is lower in ωB97M-V, by up to 0.03 eV. The relaxed TaCl2 is taken as the quartet in every method.", "ωB97M-V": 8.09, "PBE0-D3(BJ)": 8.14, "r²SCAN-D4": 8.08, "B2GP-PLYP-D3(BJ)": 8.01, "CCSD(T)": 8.09}, {"member": "TaCl(NMe2)", "note": "The methods disagree on the spin of TaCl(NMe2): the quartet is lower in PBE0-D3(BJ) and r²SCAN-D4, by up to 0.08 eV. The relaxed TaCl(NMe2) is taken as the doublet in every method. In ωB97M-V, TaCl(NMe2) is a mixture of spins (⟨S²⟩ is 0.94, against 0.75 for a pure doublet), and no energy is corrected for that.", "ωB97M-V": 6.89, "PBE0-D3(BJ)": 6.66, "r²SCAN-D4": 6.67, "B2GP-PLYP-D3(BJ)": 6.67, "CCSD(T)": 6.82}, {"member": "Ta(NMe2)2", "ωB97M-V": 5.95, "PBE0-D3(BJ)": 5.63, "r²SCAN-D4": 5.47, "B2GP-PLYP-D3(BJ)": 5.78, "CCSD(T)": 5.91}], "agreement": {"margin": 0.05, "all methods": {"on_each_member's_sign": {"agree": 3, "disagree": 0}, "on_each_pair's_order": {"agree": 3, "disagree": 0}}, "PBE0-D3(BJ) against ωB97M-V": {"on_each_member's_sign": {"agree": 3, "disagree": 0}, "on_each_pair's_order": {"agree": 3, "disagree": 0}, "mean_difference": -0.167, "mean_absolute_difference_as_percent_of_the_mean_size": 2.9, "mean_absolute_difference_in_changes_between_members_as_percent_of_their_mean_size": 17.3}, "r²SCAN-D4 against ωB97M-V": {"on_each_member's_sign": {"agree": 3, "disagree": 0}, "on_each_pair's_order": {"agree": 3, "disagree": 0}, "mean_difference": -0.237, "mean_absolute_difference_as_percent_of_the_mean_size": 3.4, "mean_absolute_difference_in_changes_between_members_as_percent_of_their_mean_size": 22.0}, "B2GP-PLYP-D3(BJ) against ωB97M-V": {"on_each_member's_sign": {"agree": 3, "disagree": 0}, "on_each_pair's_order": {"agree": 3, "disagree": 0}, "mean_difference": -0.157, "mean_absolute_difference_as_percent_of_the_mean_size": 2.2, "mean_absolute_difference_in_changes_between_members_as_percent_of_their_mean_size": 6.5}, "CCSD(T) against ωB97M-V": {"on_each_member's_sign": {"agree": 3, "disagree": 0}, "on_each_pair's_order": {"agree": 3, "disagree": 0}, "mean_difference": -0.0367, "mean_absolute_difference_as_percent_of_the_mean_size": 0.5, "mean_absolute_difference_in_changes_between_members_as_percent_of_their_mean_size": 3.3}}}, {"quantity": "the adiabatic ionisation energy, in eV", "methods_and_checks": ["Single points in PySCF, in a triple-zeta basis with diffuse functions (quadruple zeta for CCSD(T)), on ωB97X-D3(BJ) structures, with a shared spin–orbit shift and, unless the value is vertical, zero-point energy. A member may never have been made. Each ion has the lowest form that any start reached. Other isomers weren't searched for, and may lie lower. The check that follows covers only the members that are marked as within it. On 23 measured adiabatic ionisation energies of transition metals' compounds (small oxides, carbonyls, Cp compounds and three monofluorides), ωB97M-V is off by a mean of 0.22 eV (2.9%), which passes the limit of 5% that was set beforehand, as do its trends."], "members": [{"member": "TaCl2", "note": "The methods disagree on the spin of TaCl2: the doublet is lower in ωB97M-V, by up to 0.03 eV. The relaxed TaCl2 is taken as the quartet in every method.", "ωB97M-V": 7.72, "PBE0-D3(BJ)": 7.76, "r²SCAN-D4": 7.7, "B2GP-PLYP-D3(BJ)": 7.7, "CCSD(T)": 7.82}, {"member": "TaCl(NMe2)", "note": "The methods disagree on the spin of TaCl(NMe2): the quartet is lower in PBE0-D3(BJ) and r²SCAN-D4, by up to 0.08 eV. The relaxed TaCl(NMe2) is taken as the doublet in every method. In ωB97M-V, TaCl(NMe2) is a mixture of spins (⟨S²⟩ is 0.94, against 0.75 for a pure doublet), and no energy is corrected for that. Its own record has more doubts.", "ωB97M-V": 6.73, "PBE0-D3(BJ)": 6.49, "r²SCAN-D4": 6.5, "B2GP-PLYP-D3(BJ)": 6.51, "CCSD(T)": 6.69}, {"member": "Ta(NMe2)2", "note": "The methods disagree on the spin of Ta(NMe2)2⁺: the triplet is lower in PBE0-D3(BJ) and r²SCAN-D4, by up to 0.04 eV. The relaxed Ta(NMe2)2⁺ is taken as the singlet in every method. In ωB97M-V, Ta(NMe2)2⁺ is a mixture of spins (⟨S²⟩ is 0.69, against 0.00 for a pure singlet), and no energy is corrected for that.", "ωB97M-V": 5.77, "PBE0-D3(BJ)": 5.59, "r²SCAN-D4": 5.45, "B2GP-PLYP-D3(BJ)": 5.71, "CCSD(T)": 5.81}], "agreement": {"margin": 0.05, "all methods": {"on_each_member's_sign": {"agree": 3, "disagree": 0}, "on_each_pair's_order": {"agree": 3, "disagree": 0}}, "PBE0-D3(BJ) against ωB97M-V": {"on_each_member's_sign": {"agree": 3, "disagree": 0}, "on_each_pair's_order": {"agree": 3, "disagree": 0}, "mean_difference": -0.127, "mean_absolute_difference_as_percent_of_the_mean_size": 2.3, "mean_absolute_difference_in_changes_between_members_as_percent_of_their_mean_size": 14.4}, "r²SCAN-D4 against ωB97M-V": {"on_each_member's_sign": {"agree": 3, "disagree": 0}, "on_each_pair's_order": {"agree": 3, "disagree": 0}, "mean_difference": -0.19, "mean_absolute_difference_as_percent_of_the_mean_size": 2.8, "mean_absolute_difference_in_changes_between_members_as_percent_of_their_mean_size": 15.4}, "B2GP-PLYP-D3(BJ) against ωB97M-V": {"on_each_member's_sign": {"agree": 3, "disagree": 0}, "on_each_pair's_order": {"agree": 3, "disagree": 0}, "mean_difference": -0.1, "mean_absolute_difference_as_percent_of_the_mean_size": 1.5, "mean_absolute_difference_in_changes_between_members_as_percent_of_their_mean_size": 10.3}, "CCSD(T) against ωB97M-V": {"on_each_member's_sign": {"agree": 3, "disagree": 0}, "on_each_pair's_order": {"agree": 3, "disagree": 0}, "mean_difference": 0.0333, "mean_absolute_difference_as_percent_of_the_mean_size": 0.9, "mean_absolute_difference_in_changes_between_members_as_percent_of_their_mean_size": 7.2}}}, {"quantity": "the adiabatic electron affinity, in eV", "methods_and_checks": ["Single points in PySCF, in a triple-zeta basis with diffuse functions (quadruple zeta for CCSD(T)), on ωB97X-D3(BJ) structures, with a shared spin–orbit shift and, unless the value is vertical, zero-point energy. A member may never have been made. Each ion has the lowest form that any start reached. Other isomers weren't searched for, and may lie lower. The check that follows covers only the members that are marked as within it. On 36 measured adiabatic electron affinities of transition metals' compounds (mostly oxides and carbonyls, with only two halides), ωB97M-V is off by a mean of 0.20 eV (9.8%), which passes the limit of 12% that was set beforehand, as do its trends."], "members": [{"member": "TaCl2", "note": "The methods disagree on the spin of TaCl2: the doublet is lower in ωB97M-V, by up to 0.03 eV. The relaxed TaCl2 is taken as the quartet in every method. The methods disagree on the spin of TaCl2⁻: the singlet is lower in r²SCAN-D4, by up to 0.10 eV. The relaxed TaCl2⁻ is taken as the triplet in every method.", "ωB97M-V": 1.7, "PBE0-D3(BJ)": 1.34, "r²SCAN-D4": 1.2, "B2GP-PLYP-D3(BJ)": 1.56, "CCSD(T)": 1.62}, {"member": "TaCl(NMe2)", "note": "The methods disagree on the spin of TaCl(NMe2): the quartet is lower in PBE0-D3(BJ) and r²SCAN-D4, by up to 0.08 eV. The relaxed TaCl(NMe2) is taken as the doublet in every method. The methods disagree on the spin of TaCl(NMe2)⁻: the singlet is lower in r²SCAN-D4, by up to 0.06 eV. The relaxed TaCl(NMe2)⁻ is taken as the triplet in every method. Its own record has more doubts.", "ωB97M-V": 0.71, "PBE0-D3(BJ)": 0.63, "r²SCAN-D4": 0.45, "B2GP-PLYP-D3(BJ)": 0.71, "CCSD(T)": 0.77}, {"member": "Ta(NMe2)2", "note": "In the reference determinant of B2GP-PLYP-D3(BJ), Ta(NMe2)2⁻ is a mixture of spins (⟨S²⟩ is 2.29, against 2.00 for a pure triplet), which makes B2GP-PLYP-D3(BJ) less sure.", "ωB97M-V": 0.1, "PBE0-D3(BJ)": 0.13, "r²SCAN-D4": 0.16, "B2GP-PLYP-D3(BJ)": -0.05, "CCSD(T)": 0.13}], "agreement": {"margin": 0.05, "all methods": {"on_each_member's_sign": {"agree": 2, "disagree": 0, "too_close_to_tell": 1}, "on_each_pair's_order": {"agree": 3, "disagree": 0}}, "PBE0-D3(BJ) against ωB97M-V": {"on_each_member's_sign": {"agree": 3, "disagree": 0}, "on_each_pair's_order": {"agree": 3, "disagree": 0}, "mean_difference": -0.137, "mean_absolute_difference_as_percent_of_the_mean_size": 18.7, "mean_absolute_difference_in_changes_between_members_as_percent_of_their_mean_size": 24.4}, "r²SCAN-D4 against ωB97M-V": {"on_each_member's_sign": {"agree": 3, "disagree": 0}, "on_each_pair's_order": {"agree": 3, "disagree": 0}, "mean_difference": -0.233, "mean_absolute_difference_as_percent_of_the_mean_size": 32.7, "mean_absolute_difference_in_changes_between_members_as_percent_of_their_mean_size": 35.0}, "B2GP-PLYP-D3(BJ) against ωB97M-V": {"on_each_member's_sign": {"agree": 2, "disagree": 0, "too_close_to_tell": 1}, "on_each_pair's_order": {"agree": 3, "disagree": 0}, "mean_difference": -0.0967, "mean_absolute_difference_as_percent_of_the_mean_size": 11.6, "mean_absolute_difference_in_changes_between_members_as_percent_of_their_mean_size": 9.4}, "CCSD(T) against ωB97M-V": {"on_each_member's_sign": {"agree": 3, "disagree": 0}, "on_each_pair's_order": {"agree": 3, "disagree": 0}, "mean_difference": 0.00333, "mean_absolute_difference_as_percent_of_the_mean_size": 6.8, "mean_absolute_difference_in_changes_between_members_as_percent_of_their_mean_size": 8.7}}}, {"quantity": "the peak of the total cross section for ionisation by electrons, in Å²", "methods_and_checks": ["The binary-encounter-Bethe (BEB) model, on PySCF's Hartree–Fock orbitals with its threshold moved to DFT's ionisation energy, or on G₀W₀'s levels from ωB97X-D3(BJ). Both have core potentials beyond Ne. On 1 measured peak cross section of a transition metal's compound, BEB on Hartree–Fock's levels is off by 0.30 Å² (2.0%), but that is too few to judge."], "members": [{"member": "TaCl2", "note": "The methods disagree on the spin of TaCl2: the doublet is lower in ωB97M-V, by up to 0.03 eV. The relaxed TaCl2 is taken as the quartet in every method.", "BEB on Hartree–Fock's levels": 11.5, "BEB on G₀W₀'s levels": 12.5}, {"member": "TaCl(NMe2)", "note": "The methods disagree on the spin of TaCl(NMe2): the quartet is lower in PBE0-D3(BJ) and r²SCAN-D4, by up to 0.08 eV. The relaxed TaCl(NMe2) is taken as the doublet in every method. In ωB97M-V, TaCl(NMe2) is a mixture of spins (⟨S²⟩ is 0.94, against 0.75 for a pure doublet), and no energy is corrected for that.", "BEB on Hartree–Fock's levels": 16.0, "BEB on G₀W₀'s levels": 18.4}, {"member": "Ta(NMe2)2", "BEB on Hartree–Fock's levels": 21.4, "BEB on G₀W₀'s levels": 25.1}], "agreement": {"BEB on G₀W₀'s levels against BEB on Hartree–Fock's levels": {"on_each_member's_sign": {"agree": 3, "disagree": 0}, "on_each_pair's_order": {"agree": 3, "disagree": 0}, "mean_difference": 2.37, "mean_absolute_difference_as_percent_of_the_mean_size": 14.5, "mean_absolute_difference_in_changes_between_members_as_percent_of_their_mean_size": 27.3}}}, {"quantity": "the mean static electronic polarisability, in Å³", "methods_and_checks": ["ωB97M-V without its VV10 term, in PySCF, with all electrons in x2c-TZVPPall and diffuse functions. The polarisability is the electronic part alone, from the dipole in small static fields. The check that follows covers only the members that are marked as within it. On 16 measured polarisabilities (of hydrides, halides, three metallocenes and OsO4), ωB97M-V is off by a mean of 0.31 Å³ (3.6%), which passes the limit of 6% that was set beforehand, as do its trends."], "members": [{"member": "TaCl2", "note": "The methods disagree on the spin of TaCl2: the doublet is lower in ωB97M-V, by up to 0.03 eV. The relaxed TaCl2 is taken as the quartet in every method.", "ωB97M-V": 11.2}, {"member": "TaCl(NMe2)", "note": "The methods disagree on the spin of TaCl(NMe2): the quartet is lower in PBE0-D3(BJ) and r²SCAN-D4, by up to 0.08 eV. The relaxed TaCl(NMe2) is taken as the doublet in every method. In ωB97M-V, TaCl(NMe2) is a mixture of spins (⟨S²⟩ is 0.94, against 0.75 for a pure doublet), and no energy is corrected for that.", "ωB97M-V": 16.2}, {"member": "Ta(NMe2)2", "ωB97M-V": 21.1}]}]}